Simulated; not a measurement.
{"formula": "Ba2Cu2Zn3", "space_group": "C2/m", "property": "relaxed structure and formation energy", "method": {"name": "r²SCAN", "program": "dft", "known_error": "On alloys and other crystals with few anions or none in our tests, it missed measured formation enthalpies by 0.05 eV per atom and volumes by 1.5% on average. Its competing phases and elements may have used any of our builds. Put on one zero, their energies agreed within 0.13 meV per atom in nine of ten, but about one magnetic run in fifty ended in another state."}, "notes": ["A learned potential took the relaxation's first steps, and DFT finished it. No distortion of lower symmetry was looked for, except any that an order of spins or orbitals brings, so the crystal may be unstable against one.", "The hull is built from a list of measured and predicted phases of these elements, in the same method. Most of those were relaxed by a learned potential and then loosely by DFT, which in a few left the potential's cell as it was.", "In our tests the cohesive energies of 22 transition metals missed by 0.4 eV per atom on average, and a compound carries its elements' errors in proportion.", "The states at the Fermi level are averaged over about 0.1 eV.", "A label such as Zn1 counts that element's sites, in the structure's order.", "The formation energy is relative to bcc Ba, fcc Cu and hcp Zn.", "Our list of phases has no other structure of this formula, so none was compared."], "structure": {"cell": {"a": 11.865, "b": 4.095, "c": 7.837, "beta": 123.26}, "sites": [["Ba", "4i", 0.368, 0, 0.2436], ["Cu", "4i", 0.38, 0, 0.8024], ["Zn", "2a", 0, 0, 0], ["Zn", "4i", 0.1648, 0, 0.4238]], "relaxed_in": "r²SCAN", "before_relaxation": {"source": "a calculated one from the Alexandria database", "space_group": "C2/m", "cell": {"a": 11.792, "b": 4.196, "c": 7.904, "beta": 122.25}, "sites": [["Ba", "4i", 0.3652, 0, 0.2428], ["Cu", "4i", 0.3804, 0, 0.8034], ["Zn", "2a", 0, 0, 0], ["Zn", "4i", 0.1613, 0, 0.4245]]}}, "values": {"formation_energy_eV_per_atom": -0.127, "energy_above_hull_meV_per_atom": 47, "cohesive_energy_eV_per_atom": 2.45, "band_gap_eV": 0.0, "states_at_fermi_level_per_eV_per_atom": 0.58, "unenhanced_sommerfeld_coefficient_mJ_per_K2_per_mol_of_atoms": 1.37, "density_g_per_cm3": 6.24, "volume_Å3_per_atom": 22.74, "magnetic_order": "none", "dimensions_of_bonding": 3, "is_polar": false, "nearest_neighbours_Å": {"Cu–Zn": 2.49, "Ba–Cu": 3.2}, "neighbours": {"Ba": "4 Cu (1 at 3.20, 2 at 3.44 and 1 at 3.54 Å), 8 Zn at 3.40 to 3.68 Å and 5 Ba (1 at 3.49, 2 at 3.86 and 2 at 4.09 Å)", "Cu": "5 Zn (2 at 2.49, 2 at 2.57 and 1 at 2.65 Å), 1 Cu at 2.83 Å and 4 Ba (1 at 3.20, 2 at 3.44 and 1 at 3.54 Å)", "Zn1": "4 Cu at 2.49 Å, 2 Zn at 2.78 Å and 6 Ba at 3.68 Å", "Zn2": "3 Cu (2 at 2.57 and 1 at 2.65 Å), 3 Zn (2 at 2.66 and 1 at 2.78 Å) and 5 Ba (1 at 3.40, 2 at 3.50 and 2 at 3.62 Å)"}, "lowest_mixture_of_other_formulas": [{"formula": "BaCuZn2", "space_group": "P2_1/m", "share_of_atoms": 0.686, "formation_energy_eV_per_atom": -0.194, "structure_is_from": "Alexandria"}, {"formula": "BaCu2Zn", "space_group": "R-3m", "share_of_atoms": 0.229, "formation_energy_eV_per_atom": -0.129, "structure_is_from": "Alexandria"}, {"formula": "Ba2Zn", "space_group": "I4/mmm", "share_of_atoms": 0.086, "formation_energy_eV_per_atom": -0.149, "structure_is_from": "the Materials Project"}], "energy_above_that_mixture_meV_per_atom": 47}, "notes_on_the_results": {"notes": ["No lower state came from starting with parallel or opposed spins."]}, "run_times": {"relaxation_and_ground_state": ["The learned potential PET-MAD, first guess at the structure, which DFT may not use (7 atoms): 17 s on 4 vCPUs (Intel Xeon).", "r²SCAN single point, 8 runs (7 atoms): from 10 s (240 k-points, light settings) to 32 s (225 k-points, spin-polarised, light settings) on 4 vCPUs (AMD EPYC), summing to 2.4 min.", "r²SCAN single point, 5 runs: from 9 s (7 atoms, 640 k-points) to 24 s (14 atoms, 120 k-points, spin-polarised, light settings) on 16 vCPUs (AMD EPYC), summing to 86 s.", "r²SCAN relaxation, 2 runs (7 atoms, 5 steps): 11 s (240 k-points) and 16 s (640 k-points) on 16 vCPUs (AMD EPYC).", "r²SCAN single point with band energies (7 atoms, 288 k-points, bands at 418 k-points): 11 s on 16 vCPUs (AMD EPYC).", "Together these used 44 vCPU-minutes."]}}